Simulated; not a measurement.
{"formula": "C22H14Br2F4N6O2Zn", "space_group": "C2", "property": "Bader charges", "method": {"name": "r²SCAN+rVV10, with Bader's analysis of the density", "program": "our DFT code", "known_error": "In our tests on over 100 crystals, our DFT code's and VASP's mean charges of an element differed by 0.01 e in the median, and by about 0.3 e at most, in perchlorates, where our DFT code's match a calculation with all the electrons."}, "notes": ["Sites are numbered by element in the order of the structure's list, and are given only where an element's atoms differ by 0.05 e or more.", "A Bader charge is not an oxidation state: in a salt it's usually smaller, and in an alloy it also counts how the atoms share the space.", "Our own script averages the atoms' charges, and gives any maximum of the density on a bond between two like atoms of a non-metal or metalloid to those atoms.", "The remaining notes are on the crystal's structure and ground state.", "In a crystal of molecules, the gap in r²SCAN+rVV10 was typically 35 to 45% narrower than by G₀W₀ in our tests."], "structure": {"cell": {"a": 13.254, "b": 5.301, "c": 16.362, "beta": 98.96}, "sites": [["Zn", "2a", 0, -0.0304, 0], ["C", "4c", 0.0836, 0.4853, 0.8238], ["C", "4c", 0.0904, 0.4874, 0.1999], ["C", "4c", 0.0934, 0.3012, 0.1407], ["C", "4c", 0.0823, 0.2936, 0.8818], ["C", "4c", 0.1092, 0.6379, 0.5995], ["C", "4c", 0.1549, 0.8329, 0.5626], ["C", "4c", 0.163, 0.4486, 0.6455], ["C", "4c", 0.1869, 0.6035, 0.2443], ["C", "4c", 0.1843, 0.1541, 0.3812], ["C", "4c", 0.2304, 0.9586, 0.3429], ["C", "4c", 0.2389, 0.3386, 0.4279], ["O", "4c", 0.2281, 0.0357, 0.7667], ["N", "4c", 0.0059, 0.2058, 0.1003], ["N", "4c", -0.002, 0.5808, 0.7834], ["N", "4c", 0.1653, 0.7919, 0.2956], ["H", "4c", 0.0891, 0.8156, 0.2957], ["H", "4c", 0.1086, 0.9751, 0.5271], ["H", "4c", 0.124, 0.2989, 0.6727], ["H", "4c", 0.155, 0.5645, 0.8114], ["H", "4c", 0.1645, 0.2316, 0.1244], ["H", "4c", 0.1521, 0.2124, 0.9143], ["H", "4c", 0.1986, 0.4854, 0.4556], ["Br", "4c", 0.156, 0.7592, 0.0164], ["F", "4c", 0.0063, 0.6312, 0.5899], ["F", "4c", 0.0809, 0.1579, 0.3705]], "relaxed_in": "r²SCAN+rVV10", "starting_structure": "a measured one from the Crystallography Open Database"}, "values": {"mean_charges_e": {"Zn": 1.1, "C": 0.49, "O": -1.21, "N": -1.32, "H": 0.17, "Br": -0.6, "F": -0.69}, "charges_of_unlike_sites_e": {"C1": 0.63, "C2": 0.56, "C3": 0.55, "C4": 0.56, "C5": 0.5, "C6": 0.02, "C7": 0.04, "C8": 1.55, "C9": 0.47, "C10": 0.47, "C11": 0.02, "N1": -1.34, "N2": -1.27, "N3": -1.34, "H1": 0.49, "H2": 0.09, "H3": 0.14, "H4": 0.11, "H5": 0.14, "H6": 0.15, "H7": 0.11}, "mean_basin_volumes_Å3": {"Zn": 12.7, "C": 9.1, "O": 18.9, "N": 14.7, "H": 5.7, "Br": 37.7, "F": 15.6}}, "ground_state": {"method": "r²SCAN+rVV10", "program": "our DFT code", "energy_above_hull_meV_per_atom": 294, "magnetic_order": "none"}, "notes_on_the_results": {"notes": ["The basins leave out 2% of the cell, where the density is under 0.001 electrons per bohr³.", "The remaining notes are on the crystal's structure and ground state.", "Its volume ends 9% smaller than in the measured structure from which it began. The calculation leaves out thermal and zero-point expansion."]}, "run_times": {"this_property": ["Our DFT code, r²SCAN+rVV10 single point with Bader charges (51 atoms, 80 k-points): 39 s on 16 vCPUs (AMD EPYC)."]}}